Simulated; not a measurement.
{"formula": "Cu2PdTe4", "space_group": "Imma", "property": "relaxed structure and formation energy", "method": {"name": "r²SCAN", "program": "dft", "known_error": "On compounds other than oxides and halides in our tests, it missed measured formation enthalpies by 0.06 eV per atom and volumes by 1.6% on average. Its competing phases and elements may have used any of our builds. Put on one zero, their energies agreed within 0.13 meV per atom in nine of ten, but about one magnetic run in fifty ended in another state."}, "notes": ["A learned potential took the relaxation's first steps, and DFT finished it. No distortion of lower symmetry was looked for, except any that an order of spins or orbitals brings, so the crystal may be unstable against one.", "The values with spin–orbit coupling rest on a further run, with no atom moved. All the others leave it out.", "The hull is built from a list of measured and predicted phases of these elements, in the same method. Most of those were relaxed by a learned potential and then loosely by DFT, which in a few left the potential's cell as it was.", "In our tests the cohesive energies of 22 transition metals missed by 0.4 eV per atom on average, and a compound carries its elements' errors in proportion.", "The states at the Fermi level are averaged over about 0.1 eV.", "A label such as Cu1 counts that element's sites, in the structure's order.", "The formation energy is relative to fcc Cu, fcc Pd (ferromagnetic in r²SCAN, unlike the real metal; the moments lower that metal by about 10 meV per Pd atom) and trigonal Te.", "Our list of phases has no other structure of this formula, so none was compared."], "structure": {"cell": {"a": 7.605, "b": 8.024, "c": 11.192}, "sites": [["Cu", "4c", 0.25, 0.25, 0.25], ["Cu", "4e", 0, 0.25, 0.6357], ["Pd", "4a", 0, 0, 0], ["Te", "8h", 0, 0.0151, 0.2415], ["Te", "8i", 0.2381, 0.25, 0.0088]], "relaxed_in": "r²SCAN", "before_relaxation": {"source": "a calculated one from the Alexandria database", "space_group": "Imma", "cell": {"a": 7.703, "b": 8.064, "c": 11.218}, "sites": [["Cu", "4c", 0.25, 0.25, 0.25], ["Cu", "4e", 0, 0.25, 0.6358], ["Pd", "4a", 0, 0, 0], ["Te", "8h", 0, 0.018, 0.2418], ["Te", "8i", 0.237, 0.25, 0.008]]}}, "values": {"formation_energy_eV_per_atom": -0.127, "energy_above_hull_meV_per_atom": 68, "cohesive_energy_eV_per_atom": 3.12, "band_gap_eV": 0.0, "states_at_fermi_level_per_eV_per_atom": 0.58, "unenhanced_sommerfeld_coefficient_mJ_per_K2_per_mol_of_atoms": 1.38, "density_g_per_cm3": 7.24, "volume_Å3_per_atom": 24.39, "magnetic_order": "none", "formation_energy_with_spin_orbit_eV_per_atom": -0.128, "band_gap_with_spin_orbit_eV": 0.0, "states_at_fermi_level_with_spin_orbit_per_eV_per_atom": 0.57, "dimensions_of_bonding": 3, "is_polar": false, "nearest_neighbours_Å": {"Cu–Te": 2.53, "Pd–Te": 2.7}, "neighbours": {"Cu1": "6 Te (4 at 2.68 and 2 at 2.70 Å) [CuTe₆ octahedron, angles 87 to 93°]", "Cu2": "4 Te (2 at 2.53 and 2 at 2.57 Å) [CuTe₄ tetrahedron, angles 102 to 114°]", "Pd": "6 Te (4 at 2.70 and 2 at 2.71 Å) [PdTe₆ octahedron, angles 84 to 96°]", "Te1": "3 Cu (1 at 2.53 and 2 at 2.68 Å) and 1 Pd at 2.71 Å", "Te2": "2 Cu at 2.57 and 2.70 Å and 2 Pd at 2.70 Å"}, "shortest_distances_of_other_pairs_Å": {"Cu–Cu": 3.8, "Cu–Pd": 3.93}, "lowest_mixture_of_other_formulas": [{"formula": "CuTe", "space_group": "C2/m", "share_of_atoms": 0.571, "formation_energy_eV_per_atom": -0.091, "structure_is_from": "our own calculations"}, {"formula": "PdTe2", "space_group": "P-3m1", "share_of_atoms": 0.429, "formation_energy_eV_per_atom": -0.334, "structure_is_from": "the Materials Project"}], "energy_above_that_mixture_meV_per_atom": 68}, "notes_on_the_results": {"notes": ["Through its 6 Te, Cu1 shares edges with 2 Cu and 4 Pd, and corners with 6 Cu (Cu–Te–Cu 125 to 127°). Through its 4 Te, Cu2 shares corners with 6 Cu (Cu–Te–Cu 125 to 127°) and 6 Pd. Through its 6 Te, Pd shares edges with 4 Cu and 2 Pd, and corners with 6 Cu.", "The CuTe in the mixture lies 12 meV per atom below a measured form, which is in space group Pmmn (COD 1526237).", "No lower state came from starting with parallel spins."]}, "run_times": {"relaxation_and_ground_state": ["The learned potential PET-MAD, first guess at the structure, which DFT may not use (14 atoms): 13 s on 4 vCPUs (AMD EPYC).", "r²SCAN single point, 2 runs (14 atoms): 23 s (5×5×5 k-mesh, light settings) and 32 s (3×3×3 k-mesh, spin-polarised) on 4 vCPUs (Intel Xeon).", "r²SCAN single point, 3 runs (14 atoms): from 16 s (5×5×5 k-mesh, spin-polarised, light settings) to 25 s (300 k-points) on 16 vCPUs (Intel Xeon), summing to 60 s.", "r²SCAN relaxation, 2 runs (14 atoms, 5 steps): 26 s (5×5×5 k-mesh) and 36 s (300 k-points) on 16 vCPUs (Intel Xeon).", "r²SCAN single point with band energies (14 atoms, 5×5×5 k-mesh, bands at 123 k-points): 34 s on 16 vCPUs (Intel Xeon).", "r²SCAN single point with density of states (14 atoms, 4×4×4 k-mesh, 8×8×8 k-mesh for the density of states): 12 s on 16 vCPUs (AMD EPYC).", "r²SCAN+SOC single point with density of states (14 atoms, 4×4×4 k-mesh, 8×8×8 k-mesh for the density of states): 55 s on 16 vCPUs (Intel Xeon).", "Together these used 64 vCPU-minutes."]}}